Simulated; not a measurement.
{"formula": "Ti2PdSi2", "space_group": "C2/m", "property": "electric field gradients and quadrupole couplings", "method": {"name": "r²SCAN", "program": "our DFT code", "known_error": "In our tests on 74 crystals, 83 quadrupole couplings of various elements lay typically 10% from the measured ones, and within 25% four times in five, though small ones can be far off."}, "notes": ["The gradients are for atoms at rest. Vzz is the tensor's principal value of largest size. A coupling is the size of eQVzz/h, for the isotope's tabulated quadrupole moment Q (Stone, IAEA, INDC(NDS)-0833, 2021). A site's number counts its element's sites in the structure's order.", "The gradient at Pd is what is left of large parts that cancel. In our repeats of gradients over 0.3 × 10²¹ V/m² that passed our other checks, our DFT code's and VASP's sizes differed by over a quarter at 3 of 36 sites of Pd and 12 of 55 of Pt."], "caution": "Some of these results are doubtful; see the notes after them.", "structure": {"cell": {"a": 9.923, "b": 3.798, "c": 9.044, "beta": 118.2}, "sites": [["Ti", "4i", 0.0155, 0, 0.1859], ["Ti", "4i", 0.1895, 0, 0.5966], ["Pd", "4i", 0.2856, 0, 0.1391], ["Si", "4i", 0.3698, 0, 0.9249], ["Si", "4i", 0.4678, 0, 0.6116]], "relaxed_in": "r²SCAN", "starting_structure": "a calculated one from the Alexandria database"}, "values": {"sites": {"Ti1": {"Vzz_1e21_V_per_m2": 1.49, "asymmetry": 0.86, "Vzz_axis": "at 77° to its shortest bond (to Si)", "isotope": "49Ti", "quadrupole_coupling_size_MHz": 8.88, "highest_NQR_line_MHz": 1.75}, "Ti2": {"Vzz_1e21_V_per_m2": -2.59, "asymmetry": 0.07, "Vzz_axis": "at 47° to its shortest bond (to Si)", "isotope": "49Ti", "quadrupole_coupling_size_MHz": 15.5, "highest_NQR_line_MHz": 3.32}, "Pd": {"Vzz_1e21_V_per_m2": -3.46, "asymmetry": 0.27, "isotope": "105Pd", "quadrupole_coupling_size_MHz": 55.2, "highest_NQR_line_MHz": 16.3}, "Si1": {"Vzz_1e21_V_per_m2": -1.34, "asymmetry": 0.38}, "Si2": {"Vzz_1e21_V_per_m2": 2.22, "asymmetry": 0.35}}}, "ground_state": {"method": "r²SCAN", "program": "our DFT code", "energy_above_hull_meV_per_atom": 76, "magnetic_order": "none"}, "notes_on_the_results": {"notes": ["At Pd, Si1 and Si2, a coarser mesh of k-points may change the gradient by up to a quarter, or by 0.04 × 10²¹ V/m² where it is small.", "Where the asymmetry is near 1, Vzz's sign and axis say little.", "The remaining notes are on the crystal's structure and ground state.", "Another structure of this formula, one from Alexandria in space group P4/mbm, lies 43 meV per atom below the crystal."]}, "run_times": {"this_property": ["Our DFT code, r²SCAN single point with electric field gradients, 2 runs (10 atoms): 10 s (1,512 k-points) and 55 s (3,267 k-points) on 16 vCPUs."]}}